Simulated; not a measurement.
{"formula": "Mn2Ti3S8", "space_group": "C2/m", "property": "relaxed structure and formation energy", "method": {"name": "r²SCAN", "program": "dft", "known_error": "On compounds other than oxides and halides in our tests, it missed measured formation enthalpies by 0.06 eV per atom and volumes by 1.6% on average. Its competing phases and elements may have used any of our builds. Put on one zero, their energies agreed within 0.13 meV per atom in nine of ten, but about one magnetic run in fifty ended in another state."}, "notes": ["The hull is built from a list of measured and predicted phases of these elements, in the same method. Most of those were relaxed by a learned potential and then loosely by DFT, which in a few left the potential's cell as it was.", "In our tests the cohesive energies of 22 transition metals missed by 0.4 eV per atom on average, and a compound carries its elements' errors in proportion.", "A label such as Ti1 counts that element's sites, in the structure's order.", "The formation energy is relative to antiferromagnetic δ-Mn (lower in r²SCAN than its usual form), ω-Ti (lower in r²SCAN than its usual form) and orthorhombic S₈.", "Our list of phases has no other structure of this formula, so none was compared.", "Its gap is called direct or indirect in the zone of the magnetic cell, which is twice as large as the crystal's primitive cell and folds its bands.", "r²SCAN can choose the wrong magnetic order, or give one to a crystal that really has none."], "caution": "Some of these results are doubtful; see the notes after them.", "structure": {"cell": {"a": 11.615, "b": 7.004, "c": 6.104, "beta": 93.97}, "sites": [["Mn", "4i", 0.2757, 0, 0.9514], ["Ti", "2a", 0, 0, 0], ["Ti", "4h", 0, 0.2544, 0.5], ["S", "4i", 0.117, 0, 0.3425], ["S", "4i", 0.3835, 0, 0.631], ["S", "8j", 0.1235, 0.2396, 0.8445]], "relaxed_in": "r²SCAN", "before_relaxation": {"source": "a calculated one from the Alexandria database", "space_group": "C2/m", "cell": {"a": 11.244, "b": 6.942, "c": 5.984, "beta": 90.76}, "sites": [["Mn", "4i", 0.2612, 0, 0.9831], ["Ti", "2a", 0, 0, 0], ["Ti", "4h", 0, 0.2535, 0.5], ["S", "4i", 0.1261, 0, 0.3354], ["S", "4i", 0.3839, 0, 0.6629], ["S", "8j", 0.1298, 0.2429, 0.8363]]}}, "values": {"formation_energy_eV_per_atom": -1.342, "energy_above_hull_meV_per_atom": 39, "cohesive_energy_eV_per_atom": 4.74, "band_gap_eV": 0.12, "gap_is_direct": false, "least_direct_gap_eV": 0.13, "density_g_per_cm3": 3.42, "volume_Å3_per_atom": 19.05, "magnetic_order": "antiferromagnetic", "kind_of_order_is_decided_in_this_method": true, "net_moment_μB_per_formula_unit": 0.0, "dimensions_of_bonding": 3, "is_polar": false, "nearest_neighbours_Å": {"Ti–S": 2.36, "Mn–S": 2.39}, "neighbours": {"Mn": "6 S (5 at 2.39 to 2.49 and 1 at 3.12 Å) and 1 Ti at 3.24 Å [MnS₆ octahedron, uneven bonds, angles 76 to 101°]", "Ti1": "6 S (2 at 2.41 and 4 at 2.44 Å) and 2 Mn at 3.24 Å [TiS₆ octahedron, angles 87 to 93°]", "Ti2": "6 S (2 at 2.36, 2 at 2.46 and 2 at 2.48 Å) [TiS₆ octahedron, angles 87 to 93°]", "S1": "3 Ti (1 at 2.41 and 2 at 2.48 Å) and 1 Mn at 3.12 Å", "S2": "2 Ti at 2.36 Å and 1 Mn at 2.39 Å", "S3": "2 Ti at 2.44 and 2.46 Å and 2 Mn at 2.46 and 2.49 Å"}, "shortest_distances_of_other_pairs_Å": {"Ti–Ti": 3.44, "Mn–Mn": 3.61}, "lowest_mixture_of_other_formulas": [{"formula": "TiS2", "space_group": "P-3m1", "share_of_atoms": 0.692, "formation_energy_eV_per_atom": -1.498, "structure_is_from": "the Materials Project"}, {"formula": "MnS", "space_group": "F-43m", "share_of_atoms": 0.308, "formation_energy_eV_per_atom": -1.12, "structure_is_from": "the Materials Project"}], "energy_above_that_mixture_meV_per_atom": 39}, "notes_on_the_results": {"notes": ["DFT reaches this structure both by itself and after a learned potential has taken the relaxation's first steps. No distortion of lower symmetry was looked for, except any that an order of spins or orbitals brings, so the crystal may be unstable against one.", "Through its 6 S, Mn shares a face with 1 Ti, edges with 2 Mn, and corners with 10 Ti. Through its 6 S, Ti1 shares faces with 2 Mn, edges with 4 Ti, and corners with 4 Mn. Through its 6 S, Ti2 shares edges with 4 Ti, and corners with 8 Mn.", "The MnS in the mixture lies 45 meV per atom below its usual form, which is in space group Fm-3m (COD 9008675).", "Calculated moments can open a gap as narrow as this crystal's in one that is really a metal, as r²SCAN's do in TaSe₂, though a real gap may also be wider."]}, "run_times": {"relaxation_and_ground_state": ["The learned potential PET-OMat, first guess at the structure, which DFT may not use (13 atoms): 12 s on 4 vCPUs (AMD EPYC).", "r²SCAN single point, 2 runs (13 atoms, 48 k-points, spin-polarised): 13 to 16 s each on 4 vCPUs (AMD EPYC).", "r²SCAN single point, 16 runs (spin-polarised): from 11 s (13 atoms, 192 k-points, light settings) to 49 s (26 atoms, 180 k-points) on 16 vCPUs (AMD EPYC), summing to 5.8 min.", "r²SCAN relaxation, 3 runs (spin-polarised): from 17 s (13 atoms, 72 k-points, 7 steps) to 1.7 min (26 atoms, 180 k-points, 6 steps) on 16 vCPUs (AMD EPYC), summing to 2.4 min.", "r²SCAN single point with band energies, 3 runs (26 atoms, 180 k-points, spin-polarised): from 54 s (bands at 22 k-points) to 1.8 min (bands at 110 k-points) on 16 vCPUs (AMD EPYC), summing to 3.6 min.", "Together these used 3.2 vCPU-hours."]}}